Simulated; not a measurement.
{"material": "amorphous La₄₀Nb₃₇Ba₂₃ oxide", "family": "optical oxide films and glasses", "design": {"base": "Ba", "second": "Nb", "second_percent": 37, "third": "La", "third_percent": 40, "fourth": null, "fourth_percent": 0}, "nominal_atomic_percent": {"Ba": 8.35, "La": 14.52, "Nb": 13.43, "O": 63.7}, "method": "One cell of this glass, which learned potentials quenched from the melt and DFT then relaxed. One cell's values scatter about the glass's. Springs kept the hot anions from pairing. So fast a quench leaves more disorder than a real glass has, and the composition may really crystallise or unmix. VASP then calculated the cells in r²SCAN+rVV10 at one k-point, without spin. A cell counts as relaxed if no force is over 0.15 eV/Å. A learned potential proposes how the ions follow a strain or a field, and directions in which it slides are pinned. That can leave one cell's modulus a fifth too high. The moduli are Voigt's averages, an upper bound. Neighbours are counted within 1.32 times the cation's usual distance to its three nearest anions, and their means are over the cations. The mean bond length averages each kind of bond's median. The formation energy is from the elements' crystals and molecules, whose runs had their own cutoff and k-meshes, with no correction. The electrons' responses are plain r²SCAN's. The spectrum is of independent electrons on a finer mesh, with the empty bands raised by HSE06's shift. Tauc's line is fitted where α is 30,000 to 200,000 per cm, and no gap is given where it ends well below the cells' lowest transitions. The index is at 633 nm, from ε∞ in a finite field, with that spectrum's dispersion.", "check_against_measurements": {"summary": "Against measurements on dense films and bulk glasses of oxides and oxynitrides, this method's mean error, and its root-mean-square error in a change, were: density 1% low and 5% (45 cases); Young's modulus 18% low and 21% (29 cases); index 1% high and 3% (34 cases); dielectric constant κ 3% low and 37% (76 cases); Tauc gap 13% low and 23% (31 cases, and 1 with no value). Over amorphous materials of all sorts, they were 1% high and 2% for 50 bond lengths, and 1% high and 13% for 53 coordination numbers. No formation energy or thermal conductivity was compared.", "properties": {"density": {"bar": "met", "least_change_taken_as_resolved": "12%"}, "Young's modulus": {"bar": "missed, with an error in a change of 21% (23% among films), against a bar of 11% and 64% for predicting no change", "least_change_taken_as_resolved": "26%"}, "refractive index": {"bar": "missed, with an error in a change of 4.1% among films, against a bar of 3.5% and 19% for predicting no change", "least_change_taken_as_resolved": "7%"}, "dielectric constant κ": {"bar": "missed, with an error in a change of 37% (45% among films), against a bar of 15% and 90% for predicting no change", "least_change_taken_as_resolved": "57%"}, "Tauc gap": {"bar": "missed, with an error in a change of 23%, against a bar of 9% and 39% for predicting no change", "least_change_taken_as_resolved": "26%"}, "mean bond length": {"bar": "missed, with an error in a change of 2.7% among films, against a bar of 2% and 22% for predicting no change", "least_change_taken_as_resolved": "4%"}, "mean coordination number": {"bar": "missed, with an error in a change of 13% (15% among films), against a bar of 10% and 69% for predicting no change", "least_change_taken_as_resolved": "17%"}}}, "known_limit": "In the comparison with measurements, five of nine films with much La or Zr had a calculated κ of 1.6 to 1.8 times the measured one, though two of LaLuO₃ had a third too little. So a rise in κ that comes from adding either may not be real.", "atoms_in_the_cell": {"Ba": 8, "La": 15, "Nb": 13, "O": 63}, "density_g_per_cm3": 5.333, "youngs_modulus_gpa": 58.891, "mean_coordination": 6.278, "mean_bond_length_angstrom": 2.391, "formation_energy_ev_per_atom": -3.343, "static_dielectric_constant": 17.173, "refractive_index": 1.979, "tauc_gap_ev": 4.854, "bulk_modulus_gpa": 60.812, "shear_modulus_gpa": 21.997, "electronic_dielectric_constant": 3.788, "hse06_gap_between_levels_at_gamma_ev": 4.843, "failures": [], "structure_from_the_learned_potential": {"cubic_cell_side_angstrom": 11.946, "positions_angstrom": {"Ba": [[7.545, 8.008, 7.788], [4.946, 9.358, 5.44], [5.283, 4.148, 3.362], [11.162, 10.524, 8.403], [7.95, 0.706, 6.141], [5.648, 3.896, 7.508], [11.27, 7.966, 2.004], [6.838, 0.035, 1.949]], "La": [[1.851, 4.83, 0.852], [4.722, 2.854, 11.587], [4.186, 6.988, 10.529], [7.123, 7.559, 1.258], [11.551, 1.454, 11.837], [1.175, 10.14, 5.105], [2.243, 1.131, 8.435], [10.787, 3.628, 2.973], [10.423, 5.284, 11.104], [2.157, 3.81, 5.98], [9.681, 4.225, 7.026], [11.289, 6.968, 5.863], [5.761, 11.193, 9.231], [8.681, 1.932, 9.636], [2.353, 1.351, 2.489]], "Nb": [[11.414, 1.24, 6.215], [2.979, 9.339, 8.514], [7.888, 3.436, 0.755], [4.352, 0.957, 5.356], [8.181, 9.385, 4.25], [10.767, 11.85, 3.388], [0.684, 4.036, 8.959], [3.331, 11.442, 11.645], [8.105, 6.105, 4.682], [7.183, 5.581, 10.191], [3.234, 8.403, 1.725], [2.355, 6.487, 4.05], [8.83, 10.106, 11.108]], "O": [[3.37, 11.59, 4.442], [7.125, 4.744, 5.445], [0.288, 1.043, 4.074], [5.91, 1.39, 4.432], [9.879, 5.339, 4.372], [0.162, 5.145, 7.381], [8.42, 3.153, 2.46], [0.634, 2.758, 1.504], [10.605, 3.741, 9.174], [1.136, 5.027, 4.087], [9.056, 9.271, 9.505], [8.185, 5.383, 0.049], [3.706, 4.967, 11.269], [7.114, 7.719, 5.139], [7.259, 1.792, 0.065], [0.745, 5.097, 10.498], [9.985, 11.598, 10.977], [8.906, 10.996, 3.374], [0.869, 7.742, 4.203], [3.279, 8.402, 3.619], [6.575, 7.228, 10.987], [1.877, 10.774, 9.057], [9.097, 6.505, 6.522], [6.78, 3.717, 10.194], [10.382, 2.622, 5.307], [6.113, 4.052, 1.032], [0.62, 2.525, 7.128], [2.486, 3.903, 8.395], [7.652, 0.146, 8.761], [3.39, 3.091, 1.47], [2.401, 7.777, 9.199], [5.149, 11.798, 6.73], [9.188, 8.816, 0.488], [3.013, 10.188, 1.317], [11.834, 10.451, 2.887], [11.645, 9.044, 6.486], [4.768, 7.861, 0.878], [0.83, 2.266, 9.893], [4.91, 9.18, 8.255], [0.911, 11.917, 6.685], [1.809, 7.551, 0.927], [7.369, 6.047, 2.937], [9.68, 3.143, 11.76], [3.927, 9.938, 10.606], [2.681, 9.281, 6.679], [11.347, 5.403, 1.291], [6.779, 9.383, 2.994], [10.445, 11.653, 5.329], [10.312, 1.02, 7.695], [3.756, 2.109, 6.845], [3.288, 5.981, 2.53], [9.513, 8.094, 4.016], [10.357, 1.061, 2.003], [7.074, 10.592, 11.39], [3.998, 0.702, 10.183], [7.972, 2.904, 7.695], [7.725, 10.091, 5.895], [3.375, 5.882, 5.465], [4.4, 0.467, 0.881], [1.666, 0.238, 0.041], [3.299, 2.441, 4.342], [5.831, 5.993, 8.885], [8.726, 5.902, 9.288]]}}, "structure_relaxed_by_dft": {"cubic_cell_side_angstrom": 11.889, "positions_angstrom": {"Ba": [[7.507, 7.971, 7.773], [4.896, 9.282, 5.438], [5.273, 4.128, 3.343], [11.128, 10.488, 8.387], [7.931, 0.699, 6.099], [5.621, 3.866, 7.462], [11.216, 7.919, 1.988], [6.769, 0.019, 1.944]], "La": [[1.857, 4.805, 0.851], [4.703, 2.818, 11.521], [4.165, 6.938, 10.417], [7.093, 7.558, 1.21], [11.502, 1.466, 11.773], [1.14, 10.119, 5.079], [2.259, 1.153, 8.406], [10.747, 3.592, 2.959], [10.374, 5.287, 11.056], [2.17, 3.82, 5.952], [9.617, 4.182, 6.987], [11.25, 6.939, 5.847], [5.73, 11.093, 9.175], [8.645, 1.896, 9.599], [2.338, 1.325, 2.47]], "Nb": [[11.379, 1.237, 6.175], [2.942, 9.306, 8.513], [7.846, 3.412, 0.761], [4.319, 0.94, 5.317], [8.114, 9.331, 4.26], [10.687, 11.787, 3.372], [0.69, 4.039, 8.908], [3.292, 11.367, 11.559], [8.091, 6.078, 4.645], [7.145, 5.543, 10.135], [3.217, 8.329, 1.696], [2.362, 6.492, 4.05], [8.788, 10.08, 11.047]], "O": [[3.327, 11.525, 4.399], [7.122, 4.709, 5.412], [0.283, 1.058, 4.071], [5.882, 1.347, 4.389], [9.867, 5.326, 4.326], [0.186, 5.145, 7.339], [8.337, 3.14, 2.482], [0.648, 2.742, 1.496], [10.567, 3.724, 9.14], [1.141, 5.026, 4.094], [9.061, 9.194, 9.475], [8.134, 5.378, 0.047], [3.689, 4.917, 11.191], [7.068, 7.685, 5.116], [7.216, 1.771, 0.062], [0.751, 5.103, 10.447], [9.939, 11.581, 10.935], [8.831, 10.995, 3.431], [0.861, 7.736, 4.19], [3.258, 8.385, 3.604], [6.561, 7.228, 10.876], [1.872, 10.767, 9.111], [9.061, 6.474, 6.49], [6.729, 3.68, 10.138], [10.27, 2.568, 5.263], [6.082, 4.058, 1.016], [0.582, 2.561, 7.084], [2.504, 3.875, 8.371], [7.665, 0.062, 8.754], [3.402, 3.079, 1.492], [2.312, 7.744, 9.152], [5.077, 11.726, 6.717], [9.156, 8.82, 0.51], [3.023, 10.116, 1.26], [11.768, 10.423, 2.82], [11.589, 9.001, 6.487], [4.747, 7.779, 0.836], [0.833, 2.265, 9.849], [4.868, 9.052, 8.225], [0.958, 0.007, 6.677], [1.781, 7.512, 0.88], [7.329, 6.052, 2.913], [9.638, 3.146, 11.727], [3.904, 9.843, 10.529], [2.637, 9.294, 6.676], [11.299, 5.365, 1.289], [6.736, 9.346, 2.973], [10.484, 11.519, 5.334], [10.268, 1.017, 7.657], [3.754, 2.112, 6.804], [3.276, 6.003, 2.505], [9.468, 8.064, 4.001], [10.303, 1.095, 2.009], [7.013, 10.5, 11.341], [4.029, 0.698, 10.105], [7.925, 2.854, 7.665], [7.665, 10.05, 5.907], [3.394, 5.879, 5.455], [4.349, 0.463, 0.859], [1.635, 0.225, 0.046], [3.282, 2.427, 4.326], [5.788, 5.953, 8.818], [8.681, 5.834, 9.206]]}}, "run_times": ["melt and quench on the learned potential PET-MAD-S 1.6 (with VASP's single points, to correct its pressure), 6 runs (99 to 102 atoms): 6,072 to 9,481 s each on 4 vCPUs (AMD EPYC).", "r²SCAN+rVV10 relaxation in VASP, 6 runs (99 to 102 atoms): 956 to 2,720 s each on 16 vCPUs (AMD EPYC).", "r²SCAN response to a field in VASP, 4 runs (99 to 102 atoms): 2,180 to 6,677 s each on 16 vCPUs (AMD EPYC, Intel Xeon).", "r²SCAN+rVV10 force constants in VASP, 4 runs (99 to 102 atoms): 1,048 to 2,239 s each on 16 vCPUs (AMD EPYC, Intel Xeon).", "r²SCAN+rVV10 elastic constants in VASP, 6 runs (99 to 102 atoms): 1,649 to 4,752 s each on 16 vCPUs (AMD EPYC, Intel Xeon).", "HSE06 levels in VASP, 4 runs (99 to 102 atoms): 283 to 1,268 s each on 16 vCPUs (AMD EPYC, Intel Xeon).", "r²SCAN optical spectrum in VASP, 4 runs (99 to 102 atoms): 913 to 3,313 s each on 16 vCPUs (AMD EPYC, Intel Xeon)."]}